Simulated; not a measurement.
{"formula": "LaSnSbO6", "space_group": "P312", "property": "relaxed structure and formation energy", "method": {"name": "r²SCAN", "program": "dft", "known_error": "On oxides and halides in our tests, it missed measured formation enthalpies by 0.07 eV per atom and volumes by 1% on average. Its competing phases and elements may have used any of our builds. Put on one zero, their energies agreed within 0.13 meV per atom in nine of ten, but about one magnetic run in fifty ended in another state."}, "notes": ["A learned potential took the relaxation's first steps, and DFT finished it. No distortion of lower symmetry was looked for, except any that an order of spins or orbitals brings, so the crystal may be unstable against one.", "The values with spin–orbit coupling rest on a further run, with no atom moved. All the others leave it out.", "The hull is built from a list of measured and predicted phases of these elements, in the same method. Most of those were relaxed by a learned potential and then loosely by DFT, which in a few left the potential's cell as it was.", "Our list of phases has no other structure of this formula, so none was compared.", "The gap in r²SCAN is typically 20 to 30% too narrow, by our tests."], "values": {"formation_energy_eV_per_atom": -2.351, "energy_above_hull_meV_per_atom": 0, "cohesive_energy_eV_per_atom": 5.33, "band_gap_eV": 4.0, "gap_is_direct": false, "least_direct_gap_eV": 4.15, "density_g_per_cm3": 6.13, "volume_Å3_per_atom": 14.3, "magnetic_order": "none", "formation_energy_with_spin_orbit_eV_per_atom": -2.345, "band_gap_with_spin_orbit_eV": 4.0, "least_direct_gap_with_spin_orbit_eV": 4.13, "dimensions_of_bonding": 3, "is_polar": false, "nearest_neighbours_Å": {"Sb–O": 1.99, "Sn–O": 2.07, "La–O": 2.47}, "neighbours": {"La": "6 O at 2.47 Å [LaO₆ octahedron, angles 87 to 94°]", "Sn": "6 O at 2.07 Å [SnO₆ octahedron, angles 79 to 94°]", "Sb": "6 O at 1.99 Å [SbO₆ octahedron, angles 83 to 94°]", "O": "1 Sb at 1.99 Å, 1 Sn at 2.07 Å (Sb–O–Sn 99°) and 1 La at 2.47 Å"}, "shortest_distances_of_other_pairs_Å": {"Sn–Sb": 3.09}, "lowest_mixture_of_other_formulas": [{"formula": "LaSbO4", "space_group": "P2_1/c", "share_of_atoms": 0.667, "formation_energy_eV_per_atom": -2.58, "structure_is_from": "the Materials Project"}, {"formula": "SnO2", "space_group": "P4_2/mnm", "share_of_atoms": 0.333, "formation_energy_eV_per_atom": -1.869, "structure_is_from": "the Materials Project"}], "energy_above_that_mixture_meV_per_atom": -8}, "structure": {"cell": {"a": 5.343, "c": 5.206}, "sites": [["La", "1a", 0, 0, 0], ["Sn", "1d", "1/3", "2/3", 0.5], ["Sb", "1f", "2/3", "1/3", 0.5], ["O", "6l", 0.3731, 0.0105, 0.2858]], "relaxed_in": "r²SCAN", "before_relaxation": {"source": "a calculated one, made by putting other elements into a structure from the Materials Project or the Crystallography Open Database and relaxing it with the learned potential PET-OMat", "space_group": "P312", "cell": {"a": 5.406, "c": 5.224}, "sites": [["La", "1a", 0, 0, 0], ["Sn", "1d", "1/3", "2/3", 0.5], ["Sb", "1f", "2/3", "1/3", 0.5], ["O", "6l", 0.3713, 0.0108, 0.2836]]}}, "notes_on_the_results": {"notes": ["Through its 6 O, La shares corners with 6 Sn and 6 Sb. Through its 6 O, Sn shares edges with 3 Sb, and corners with 6 La. Through its 6 O, Sb shares edges with 3 Sn, and corners with 6 La.", "The formation energy is relative to double hcp La, grey Sn, rhombohedral Sb and O₂ molecules.", "The relaxed crystal is itself among the listed phases, one from our own calculations.", "No moments survive from a start with parallel spins.", "The band gap is indirect, from a point near k = (0.34, 0.31, 0.23) to Γ. The least direct gap lies at Γ. Here k is in the reciprocal axes of the conventional cell."]}, "run_times": {"relaxation_and_ground_state": ["r²SCAN single point, 3 runs (9 atoms): from 5 s (4×4×4 k-mesh) to 9 s (7×7×7 k-mesh) on 4 vCPUs, summing to 20 s.", "r²SCAN relaxation (9 atoms, 81 k-points, 4 steps): 8 s on 4 vCPUs (Intel Xeon 6975P-C).", "r²SCAN single point with band energies, 3 runs (9 atoms, 81 k-points): from 9 s (bands at 27 k-points) to 12 s (bands at 66 k-points) on 4 vCPUs (Intel Xeon), summing to 30 s.", "r²SCAN+SOC single point with band energies (9 atoms, 4×4×4 k-mesh, bands at 11 k-points): 22 s on 4 vCPUs (Intel Xeon Platinum 8259CL).", "Together these used 5.3 vCPU-minutes."]}}